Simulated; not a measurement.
{"formula": "LiCa3OsO6", "space_group": "R-3c", "property": "relaxed structure and ground state", "method": {"name": "HSEsol", "program": "dft", "in_general": "The crystal is relaxed with density functional theory in a plane-wave PAW code, using HSEsol, a hybrid of PBEsol with a quarter of exact exchange at short range, with spin. DFT starts from a learned potential's guess (PET-MAD or PET-OMat) where that lies near the starting structure, and from the starting structure too where the guess goes far. A few collinear magnetic orders are tried wherever a moment survives, and the relaxation keeps the starting symmetry unless such an order lowers it. All this is at 0 K, for perfectly ordered crystals, without zero-point energy, spin–orbit coupling, a Hubbard U or long-range dispersion forces. Here r²SCAN relaxes each crystal first and searches its magnetic orders. HSEsol then relaxes it again on a coarser k-mesh, and its energy is corrected to the usual mesh by the change that r²SCAN shows between the two. In HSE06, where we tested it, that leaves an error of about 2 meV per atom in an insulator, and up to 20 in a metal. Where both functionals give a crystal no moments and a gap of over 0.15 eV, and r²SCAN shows that the coarser mesh displaces its structure, that is corrected in the same way.", "caveats": ["HSEsol keeps HSE06's screening length, which HSE06's authors chose partly by its agreement with 13 solids' measured band gaps, and this crystal may have been among them."]}, "values": {"volume_Å3_per_atom": 11.74, "density_g_per_cm3": 5.31, "formation_energy_eV_per_atom": -2.421, "band_gap_eV": 2.57, "least_direct_gap_eV": 2.57, "magnetic_order": "antiferromagnetic", "net_spin_moment_μB_per_formula_unit": 0.0, "largest_atomic_spin_moment_μB": 1.35}, "structure": {"cell": {"a": 9.17, "c": 10.644}, "sites": [["Li", "6a", 0, 0, 0.25], ["Ca", "18e", 0.354, 0, 0.25], ["Os", "6b", 0, 0, 0], ["O", "36f", 0.0284, 0.1842, 0.3939]], "relaxed_in": "HSEsol", "starting_structure": "a measured one from the Crystallography Open Database", "before_relaxation": {"space_group": "R-3c", "cell": {"a": 9.274, "c": 10.78}, "sites": [["Li", "6a", 0, 0, 0.25], ["Ca", "18e", 0.3543, 0, 0.25], ["Os", "6b", 0, 0, 0], ["O", "36f", 0.0277, 0.1835, 0.3943]]}}, "measured": ["Measured at 290 K: a = 9.274 Å and c = 10.780 Å (Shi et al., Journal of the American Chemical Society, 2010; COD 4102563). The relaxed volume is 3.5% smaller. In the measured cell, the relaxed fractional coordinates put every atom within 0.01 Å of its measured place."], "notes_on_the_results": {"notes": ["Relaxed LiCa₃OsO₆: space group R-3c, 22 atoms in the primitive cell, 11.74 Å³ per atom, 5.31 g/cm³", "Neighbours: Li has 6 O at 2.20 Å [distorted LiO₆ trigonal prism]. Ca has 8 O at 2.29 to 2.72 Å. Os has 6 O at 1.94 Å [OsO₆ octahedron]. O has 1 Os at 1.94 Å, 1 Li at 2.20 Å and 4 Ca at 2.29 to 2.72 Å. The shortest Li–Os distance is 2.66 Å, Ca–Os 3.10 Å, Li–Ca 3.25 Å and Ca–Ca 3.46 Å.", "Formation energy: −2.421 eV per atom, from bcc Li (space group Im-3m), fcc Ca (space group Fm-3m), hcp Os (space group P6_3/mmc) and O₂ molecules.", "Magnetism: antiferromagnetic, with no net moment. Spins are opposed in all of the Os–Os pairs at 5.32 Å and in all at 5.58 Å. The spins form alternating (101) layers, 3.2 Å apart. The moments within atomic spheres, whose radii are about 0.4 of each atom's shortest bond and so grow with it, are Os ±1.35, O ±0.11 μB. r²SCAN searched the magnetic orders from seven collinear starts, and its best with opposed spins was then relaxed in HSEsol, as were parallel spins. In HSEsol it lies 35 meV per Os below them. In r²SCAN itself, the best order with opposed spins lies 50 meV per Os below parallel spins.", "r²SCAN had relaxed the crystal to 12.08 Å³ per atom.", "Band gap (HSEsol): 2.57 eV, direct, at the zone-boundary point k = (0.5, 0, 0.5). On this structure r²SCAN's gap is 1.44 eV, and direct. Here k is in the reciprocal axes of the conventional cell."]}, "run_times": {"this_calculation": ["The learned potential PET-MAD, first guess at the structure, which DFT may not use (22 atoms): 15 s on 4 vCPUs (Intel Xeon).", "r²SCAN single point, 10 runs: from 5 s (22 atoms, 54 k-points, light settings) to 65 s (44 atoms, 32 k-points, spin-polarised, light settings) on 4 vCPUs, summing to 3.1 min.", "r²SCAN single point, 6 runs (spin-polarised): from 8 s to 14 s (both of those: 22 atoms, 175 k-points) on 16 vCPUs, summing to 68 s.", "r²SCAN relaxation (22 atoms, 108 k-points, spin-polarised, 6 steps): 13 s on 16 vCPUs (AMD EPYC).", "HSEsol single point, 5 runs (22 atoms, spin-polarised): from 83 s (3×3×3 k-mesh) to 2.3 min (32 k-points) on 16 vCPUs (Intel Xeon), summing to 8.8 min.", "PBEsol+U single point, 2 runs (22 atoms, 3×3×3 k-mesh, spin-polarised): 6 to 12 s each on 4 vCPUs (Intel Xeon).", "HSEsol relaxation, 2 runs (22 atoms, 3×3×3 k-mesh, spin-polarised): 3.7 min (5 steps) and 8.3 min (6 steps) on 16 vCPUs.", "r²SCAN single point with band energies, 2 runs (22 atoms, 175 k-points, spin-polarised): 9 s (bands at 14 k-points) and 12 s (bands at 47 k-points) on 16 vCPUs (AMD EPYC).", "Together these used 6.2 vCPU-hours."]}}